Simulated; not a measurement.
{"formula": "Be2Ge2AsP3", "space_group": "C2", "property": "surface energy and band edges", "of": {"face": "(1 0 0)", "termination": "half a plane of P, with BeGe at 1.29 Å beneath it as cut"}, "method": {"name": "r²SCAN on a slab, with HSE06 for the band edges that are marked so", "program": "dft", "known_error": "In our tests on ten faces, ionisation energies were on average 0.4 eV off in HSE06 and 0.8 in r²SCAN, and up to 1.1 and 1.7 too low (MgO), and seven faces' affinities 0.3 and 0.4 eV off on average, and up to 0.9 and 1.2; the surface energy is untested."}, "notes": ["The band edges are the crystal's own, and leave out the face's states in the gap.", "The cut leaves half of one plane on each side, and a face that ends in a whole plane can have very different values.", "The cut breaks 7.3 Be–P (2.18 Å) and 7.3 Ge–P (2.34 Å) bonds per nm², for the two new faces together.", "The slab is bare and stoichiometric. A learned potential (PET-OMat) chose its cut and starting positions, from which r²SCAN relaxed it, with its middle held. A reconstruction may have been missed."], "caution": "Some of these results are doubtful; see the notes after them.", "values": {"surface_energy_J_per_m2": 1.25, "ionisation_energy_eV": 5.6, "electron_affinity_eV": 4.57, "ionisation_energy_hse06_eV": 5.85, "electron_affinity_hse06_eV": 4.37, "gap_at_face_eV": 0.6, "empty_surface_states_below_conduction_bottom_eV": 0.44, "tensile_surface_stress_averaged_over_directions_N_per_m": 0.8, "outer_atoms_move_out_from_slab_middle_A": {"P": 0.01}}, "structure": {"cell": {"a": 11.739, "b": 5.235, "c": 5.241, "beta": 116.47}, "sites": [["Be", "4c", 0.1283, 0, 0.87], ["Ge", "4c", 0.1265, 0.513, 0.3815], ["As", "2a", 0, 0.2265, 0], ["P", "2b", 0, 0.7838, 0.5], ["P", "4c", 0.2499, 0.2571, 0.7739]], "relaxed_in": "r²SCAN", "starting_structure": "a calculated one from the Open Quantum Materials Database", "slab": {"atoms": 64, "thickness_A": 21.0, "surface_cell": {"a": 5.23, "b": 10.48, "gamma": 90.0}}}, "ground_state": {"method": "r²SCAN", "program": "dft", "energy_above_hull_meV_per_atom": 4, "magnetic_order": "none"}, "notes_on_the_results": {"notes": ["Relaxing forms new P–P bonds of 2.27 Å.", "Another cut of this face gives 1.15 J/m², as the mean of its two sides.", "Another cut of this face, which the learned potential puts about as low or lower, wasn't calculated to the end or failed a check.", "The remaining notes are on the crystal's structure and ground state.", "At its size, the gap in r²SCAN is typically 20 to 40% too narrow, by our tests, and can be under half the real one."]}, "run_times": {"this_property": ["The learned potential PET-OMat, first guess at the structure, which DFT may not use (8 atoms): 12 s on 4 vCPUs (Intel Xeon).", "The learned potential PET-OMat, screening and relaxations of candidate slabs, 3 runs (at most 128 atoms): from 69 s (1 face) to 5.0 min (15 faces) on 16 vCPUs (AMD EPYC), summing to 7.4 min.", "r²SCAN single point, 36 runs: from 9 s (16 atoms, 126 k-points) to 3.3 min (80 atoms, 54 k-points, cell with vacuum) on 16 vCPUs (AMD EPYC), summing to 26 min.", "r²SCAN single point, 10 runs: from 9 s (8 atoms, 96 k-points) to 77 s (24 atoms, 25 k-points, cell with vacuum) on 4 vCPUs, summing to 4.1 min.", "r²SCAN relaxation in a fixed cell, 14 runs (cell with vacuum): from 15 s (24 atoms, 9 k-points, 5 steps) to 88 s (80 atoms, 10 k-points, 6 steps) on 16 vCPUs, summing to 10 min.", "r²SCAN relaxation in a fixed cell (48 atoms, 8 k-points, cell with vacuum, 7 steps): 5 s on one H100 GPU.", "r²SCAN single point with band energies, 6 runs (cell with vacuum): from 48 s (40 atoms, 25 k-points, bands at 20 k-points) to 2.1 min (80 atoms, 18 k-points, bands at 18 k-points) on 16 vCPUs (AMD EPYC), summing to 9.2 min.", "r²SCAN single point with band energies, 2 runs (8 atoms, bands at 1 k-point): 7 s (48 k-points) and 9 s (5×5×5 k-mesh) on 4 vCPUs (AMD EPYC).", "HSE06 single point with band energies (8 atoms, 5×5×5 k-mesh, bands at 3 k-points): 25 s on 16 vCPUs (Intel Xeon).", "HSE06 single point, 7 runs (cell with vacuum): from 3.3 min (24 atoms, 9 k-points) to 49 min (48 atoms, 8 k-points) on 16 vCPUs (AMD EPYC), summing to 2.4 h.", "Together these used 53 vCPU-hours and 5 s of an H100.", "These runs were for 8 cuts of its faces together."]}}